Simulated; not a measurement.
{"formula": "SiP", "space_group": "Cmc2_1", "property": "relaxed structure and ground state", "method": {"name": "revPBE", "program": "dft", "in_general": "The crystal is relaxed with density functional theory in a plane-wave PAW code, using revPBE, a GGA functional, with spin. DFT starts from a learned potential's guess (PET-MAD or PET-OMat) where that lies near the starting structure, and from the starting structure too where the guess goes far. A few collinear magnetic orders are tried wherever a moment survives, and the relaxation keeps the starting symmetry unless such an order lowers it. All this is at 0 K, for perfectly ordered crystals, without zero-point energy, spin–orbit coupling, a Hubbard U or long-range dispersion forces."}, "caution": "Some of these results are doubtful; see the notes after them.", "structure": {"cell": {"a": 3.552, "b": 20.695, "c": 20.208}, "sites": [["Si", "4a", 0, 0.0601, 0], ["Si", "4a", 0, 0.1715, 0.0288], ["Si", "4a", 0, 0.2015, 0.5782], ["Si", "4a", 0, 0.2045, 0.4614], ["Si", "4a", 0, 0.4331, 0.9507], ["Si", "4a", 0, 0.4361, 0.0674], ["P", "4a", 0, 0, 0.5968], ["P", "4a", 0, 0.1135, 0.3972], ["P", "4a", 0, 0.2316, 0.9321], ["P", "4a", 0, 0.3099, 0.5987], ["P", "4a", 0, 0.3451, 0.1316], ["P", "4a", 0, 0.4585, 0.4301]], "relaxed_in": "revPBE", "starting_structure": "a measured one from the Crystallography Open Database", "before_relaxation": {"space_group": "Cmc2_1", "cell": {"a": 3.526, "b": 20.563, "c": 13.666}, "sites": [["Si", "4a", 0, 0.06, 0], ["Si", "4a", 0, 0.1707, 0.0422], ["Si", "4a", 0, 0.2019, 0.6147], ["Si", "4a", 0, 0.2048, 0.443], ["Si", "4a", 0, 0.4326, 0.9279], ["Si", "4a", 0, 0.4358, 0.0994], ["P", "4a", 0, 0.0003, 0.6423], ["P", "4a", 0, 0.1138, 0.3497], ["P", "4a", 0, 0.231, 0.9001], ["P", "4a", 0, 0.3104, 0.6447], ["P", "4a", 0, 0.3445, 0.1928], ["P", "4a", 0, 0.4588, 0.3975]]}}, "values": {"volume_Å3_per_atom": 30.95, "density_g_per_cm3": 1.58, "formation_energy_eV_per_atom": -0.188, "band_gap_eV": 1.89, "least_direct_gap_eV": 1.94, "magnetic_order": "none"}, "measured": ["Measured at an unlisted temperature: a = 3.526 Å, b = 20.563 Å and c = 13.666 Å (Li et al., CrystEngComm, 2017; COD 7229436). The relaxed volume is 49.9% larger. In the measured cell, the relaxed fractional coordinates put the farthest atom 0.74 Å from its measured place."], "notes_on_the_results": {"notes": ["Relaxed SiP: space group Cmc2_1, 24 atoms in the primitive cell, 30.95 Å³ per atom, 1.58 g/cm³", "Neighbours: Si1, Si2, Si3, Si4, Si5 and Si6 have 3 P at 2.28 to 2.32 Å and 1 Si at 2.36 to 2.38 Å [SiP₃, with angles of 101, 102, 109 and 115°]. P1, P2, P3, P4, P5 and P6 have 3 Si at 2.28 to 2.32 Å.", "The strongest bonds, judged by their lengths, form layers, and the shortest contact between those is P–P at 6.47 Å.", "DFT ends in this structure from a learned potential's guess, which lay near the starting structure.", "Formation energy: −0.188 eV per atom, from Si (space group Fd-3m) and black P (space group Cmce; measured enthalpies usually start from red P or else from white P, which lies higher).", "Magnetism: no moments survive from a start with parallel spins.", "Band gap (revPBE): 1.89 eV, indirect, from a point near k = (0.1, 1, 0) to Γ. The least direct gap is 1.94 eV, at a point near k = (0, 0.83, 0). Here k is in the reciprocal axes of the conventional cell."], "on_the_method": {"caveats": ["Its layers, chains or molecules are all but unbound in this functional, so its volume probably depends on where the relaxation stopped."]}}, "run_times": {"this_calculation": ["revPBE single point (24 atoms, 20 k-points, spin-polarised): 43 s on 4 vCPUs (Intel Xeon).", "revPBE relaxation (24 atoms, 20 k-points, 25 steps): 5.6 min on 4 vCPUs (Intel Xeon).", "revPBE relaxation, 2 runs (24 atoms, 2 steps): 20 s (20 k-points) and 30 s (96 k-points) on 16 vCPUs (AMD EPYC).", "revPBE single point with band energies, 3 runs (24 atoms, 20 k-points): from 15 s (bands at 20 k-points) to 36 s (bands at 26 k-points) on 16 vCPUs, summing to 84 s.", "revPBE single point with band energies (24 atoms, 20 k-points, bands at 10 k-points): 21 s on 4 vCPUs (AMD EPYC).", "Together these used 62 vCPU-minutes."]}}